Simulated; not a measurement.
{"title": "HF replacing H on (*O)₃SiH, with a second HF as the proton's relay, on α-cristobalite SiO₂(101) with 4.9 Si–H per nm²", "sort": "exchange of an end group", "process": "chemical etching, by neutral molecules or atoms in a vacuum, with no ions, light or solvent", "equation": "(*O)₃SiH + HF(g) + HF(g) → (*O)₃SiF + HF(g) + H₂(g)", "notation": "A star marks an atom that is bound to the rest of the solid, a dot a dangling bond, and (g) one molecule or atom in the gas.", "surface": "α-cristobalite SiO₂(101) with 4.9 Si–H per nm².", "molecules": ["HF, hydrogen fluoride"], "series": [{"series": "A molecule breaks one of a surface atom's bonds (the etchant: HF; the surface: α-cristobalite SiO₂(101) with 4.9 Si–H per nm²; the site: 1; the bond: to H; the atom's end groups: H; the atom's bonds to the solid: 3)", "what_changes": "the proton's relay", "here": "HF"}, {"series": "A molecule breaks one of a surface atom's bonds (the etchant: HF; the proton's relay: HF; the atom's end groups: H; the atom's bonds to the solid: 3; the kind of bond: an end group's)", "what_changes": "the surface and its site", "here": "α-cristobalite SiO₂(101) with 4.9 Si–H per nm²; site 1; (*O)₃SiH; bond to H"}], "method": {"slab": "The slab was cut from the bulk crystal, with two sheets of tetrahedra. Its lowest layers are held at the bulk's places, and their cut bonds are capped with H. Its top was annealed with the learned potential PET-MAD-S 1.6, and r²SCAN+rVV10 then chose among several forms. For this record DFT relaxed all but the 40 held atoms of the slab's 104 (Si₃₂H₁₆O₅₆), in a periodic cell of 12.86 by 12.86 Å at 99° (1.63 nm²) that is 22.5 Å high. The cell's sides and the held atoms' places were set beforehand, with our DFT code, another plane-wave PAW code.", "dft": "Plane-wave PAW DFT in VASP 6.6.1, with a cutoff of 500 eV, the Γ point alone, Gaussian smearing of 0.01 eV and a dipole correction. Each gas is one molecule in a box, at the same cutoff. The PAW datasets are VASP's F_GW_new, H_GW, O_GW_new and Si, whose projectors are applied in real space on slabs. Structures were converged on r²SCAN+rVV10's own forces, to 0.03 eV/Å unless a doubt says otherwise, by our optimiser, in which a learned potential only chooses the next point. Each energy is then a single point from a fresh start, with its total moment held at a whole number. Where a closed shell on a slab had orbitals that polarise easily, or a narrow gap, a start with opposed moments was tried too, and a triplet if that won, if the gap was narrow or, in r²SCAN+rVV10, if one atom had filled and empty levels close together. A molecule with a small gap was tried at other total moments. Other methods began from r²SCAN+rVV10's moments, and on a slab kept an open shell's total. The lowest state is given, and that search can miss a lower one. The values in HSE06-D3(BJ), rev-vdW-DF2 and RPBE are such single points on r²SCAN+rVV10's structures, and not those methods' own minima or saddles. RPBE has no dispersion term, so can put a state that dispersion binds, as it does a large adsorbed molecule, far too high. Short launches in RPBE start each run, seed its spins, and print the charges of r²SCAN+rVV10's orbitals, which they then hold still. Their energies and forces, of which VASP can warn, aren't used. HSE06's exact exchange is on VASP's coarser grid (PRECFOCK = Fast), which by an estimate puts about 1% of such cases off by 0.02 to 0.05 eV, or over 10% of a small value.", "search": "Paths were searched with the potential PET-MAD (PET-MAD-S 1.6, learned from r²SCAN without spin), with D3(BJ) added. From 1 choice of reacting atoms it relaxed 179 poses with the bonds half made, tried to climb from 26 of them to saddles, and drove the bonds from 16 other starts, and found 40 paths, repeats included. 4 of the lowest paths were then tried in DFT. The record gives one that runs downhill from the gas if there is one, and otherwise the lowest, preferring those without side reactions. Each saddle has a negative curvature in DFT, and was followed down on both sides. A lower path, or another reaction altogether, may exist. Any barrier between the gas and the path's start wasn't searched for in DFT. Beside those counts, a second search from 38 new starts, with another learned potential, offered DFT one further path. The path that is given came from it. The lowest product was also sought by a second search, from new starts. Adsorbed forms were then sought again, by 236 relaxations on PET-MAD, this time also keeping those in which a proton passes to a base. DFT relaxed none of the new forms.", "clusters": "A value “on a cluster” is the slab's in HSE06-D3(BJ), plus the named method's less HSE06-D3(BJ)'s on H6F2O3Si, which is cut from each structure around the reacting atoms, with H on its 3 cut bonds. A gas is its own cluster. Those runs are PySCF's, all-electron and scalar-relativistic (X2C), with density fitting and no counterpoise correction. The functionals are in x2c-TZVPPall with added diffuse functions, and the VV10 and rVV10 terms are evaluated on densities that were converged without them. CCSD(T) is on restricted Hartree–Fock orbitals in x2c-TZVPPall, with a frozen core, and without the empty natural orbitals that MP2 and HSE06 hardly fill. MP2 adds those orbitals and the step to x2c-QZVPPall with diffuse functions, without extrapolating. Whatever the cluster leaves out, such as most of a molecule's binding by dispersion, stays the hybrid's. As a test of the cut, the change from r²SCAN+rVV10 to HSE06-D3(BJ) in the barrier differs by 0.09 eV between cluster and slab, or 6% of that value. In six steps of deposition, ωB97M-V's values on a cluster lay a mean 0.07 eV (6%) from its values on the whole slab in our DFT code, mostly binding more, and 0.19 eV (25%) for one adsorption.", "zero_point_terms": "They are harmonic, from the vibrations of 9 atoms at and around the reacting bonds, with all the others held. DFT's are from central differences of 0.03 Å, which soften the turning of an X–H, so that a free H₂'s or HF's reads up to about 200i cm⁻¹. "}, "known_errors": ["Where 17 saddles from the same search were set against experiments, mostly for small molecules on silicon and metals, r²SCAN+rVV10's energy from the gas was off by 0.38 eV on average (70% of their mean size), and too low in 16. Against seven measured activation energies of eliminations from silanes, halodisilanes and germanes in the gas, r²SCAN+rVV10 with zero-point terms was off by 0.18 eV on average (8%), and missed our mark on the changes between like reactions (0.28 eV off, or about 100% of their mean size). On those molecules ωB97M-V (7%) and CCSD(T) (5%) met our marks. The highest step of one atom's removal didn't predict the measured activation energies of eight whole etches of Si and SiO₂, and missed our mark. Three of those, all by halogens or their atoms, had a stage for which no path to a stable product was found, and the other five were off by 0.8 eV on average (about 80%). These checks, and any counts of repeated searches, are from calculations in our DFT code, another code. The quickest 26 of 28 steps that were searched afresh in both codes had the same sort of outcome, though in one a search found only a part of the path. Their r²SCAN+rVV10 barriers and other energies differed by a mean 0.018 eV (under 2%), and by at most 0.05 eV but for two reaction energies (0.13 and 0.28 eV), whose searches probably found different products. The other 2 weren't compared.", "In a random 44 steps with a whole barrier, a harder search from another seed moved that by a mean 0.04 eV (3%), and lowered no highest saddle by over 0.05 eV, but in two it found only a barrier 0.3 or 0.5 eV (5 or 48%) higher. Of eight with a partial or stray path, it lowered one by 1.05 eV (75% of those barriers' mean). Of 11 with no barrier, it gave a saddle in one. ", "Energies are electronic ones, extrapolated to no smearing, with no zero-point, thermal or entropy terms and no spin–orbit coupling. They hold for this slab and coverage, and the slab's size wasn't varied for this case.", "A lower adsorbed form may still lie nearby. "], "reacting_bonds": {"mechanism_searched": "The reacting Si atom gains F, and the H atom from which it parts gains H. The proton goes by way of a second HF, which takes it and gives up one of its own.", "site_and_mechanism": "by a relay", "bonds_to_form": ["Si81–F105", "F107–H106", "H101–H108"], "bonds_to_break": ["F105–H106", "F107–H108", "Si81–H101"]}, "outcome": "One saddle was found on the path.", "values": [{"quantity": "barrier", "definition": "The energy of the saddle less that of the adsorbed complex. The path itself starts 0.04 eV above the latter, and no barrier between those two was calculated.", "eV": {"r²SCAN+rVV10": 1.41, "CCSD(T) on a cluster": 1.79, "HSE06-D3(BJ)": 1.57, "rev-vdW-DF2": 1.39, "RPBE": 1.51, "ωB97M-V on a cluster": 1.63}, "agreement": "The slab's 3 methods with dispersion span 0.18 eV, or 13% of r²SCAN+rVV10's value.", "zero_point_term_to_add_eV": {"r²SCAN+rVV10": -0.11}}, {"quantity": "saddle's energy from the gas", "definition": "The energy of the saddle less that of the reactants apart. It's negative where the saddle lies below the gas's level.", "eV": {"r²SCAN+rVV10": 0.63, "CCSD(T) on a cluster": 1.21, "HSE06-D3(BJ)": 0.91, "rev-vdW-DF2": 0.69, "RPBE": 1.25, "ωB97M-V on a cluster": 1.0}, "agreement": "The slab's 3 methods with dispersion agree on the sign, and span 0.28 eV, or 44% of r²SCAN+rVV10's value. RPBE, without dispersion, has the same sign as r²SCAN+rVV10.", "zero_point_term_to_add_eV": {"r²SCAN+rVV10": 0.04}}, {"quantity": "reverse barrier", "definition": "The energy of the saddle less that of the path's end.", "eV": {"r²SCAN+rVV10": 2.47, "CCSD(T) on a cluster": 2.94, "HSE06-D3(BJ)": 2.55, "rev-vdW-DF2": 2.37, "RPBE": 2.54, "ωB97M-V on a cluster": 2.72}, "agreement": "The slab's 3 methods with dispersion span 0.18 eV, or 7% of r²SCAN+rVV10's value.", "zero_point_term_to_add_eV": {"r²SCAN+rVV10": 0.08}}, {"quantity": "adsorption energy", "definition": "The energy of the adsorbed complex less that of the reactants apart. It's negative where the gas binds, before it reacts. Only places near the reacting sites were searched.", "eV": {"r²SCAN+rVV10": -0.78, "CCSD(T) on a cluster": -0.58, "HSE06-D3(BJ)": -0.66, "rev-vdW-DF2": -0.7, "RPBE": -0.26, "ωB97M-V on a cluster": -0.62}, "agreement": "The slab's 3 methods with dispersion agree on the sign, and span 0.12 eV, or 15% of r²SCAN+rVV10's value. RPBE, without dispersion, has the same sign as r²SCAN+rVV10.", "zero_point_term_to_add_eV": {"r²SCAN+rVV10": 0.16}}, {"quantity": "reaction energy", "definition": "The energy of the products apart less that of the reactants apart. It's negative where the step releases energy. The surface after was relaxed from this path's end, and may not be in its lowest form.", "eV": {"r²SCAN+rVV10": -1.5, "CCSD(T) on a cluster": -1.44, "HSE06-D3(BJ)": -1.32, "rev-vdW-DF2": -1.37, "RPBE": -1.24, "ωB97M-V on a cluster": -1.41}, "agreement": "The slab's 3 methods with dispersion agree on the sign, and span 0.18 eV, or 12% of r²SCAN+rVV10's value. RPBE, without dispersion, has the same sign as r²SCAN+rVV10.", "zero_point_term_to_add_eV": {"r²SCAN+rVV10": -0.14}}, {"quantity": "reaction energy before anything leaves", "definition": "The energy of the path's end less that of the reactants apart.", "eV": {"r²SCAN+rVV10": -1.84, "CCSD(T) on a cluster": -1.73, "HSE06-D3(BJ)": -1.65, "rev-vdW-DF2": -1.67, "RPBE": -1.29, "ωB97M-V on a cluster": -1.72}, "agreement": "The slab's 3 methods with dispersion agree on the sign, and span 0.19 eV, or 10% of r²SCAN+rVV10's value. RPBE, without dispersion, has the same sign as r²SCAN+rVV10.", "zero_point_term_to_add_eV": {"r²SCAN+rVV10": -0.04}}, {"quantity": "desorption energy of what leaves", "definition": "The energy of the products apart less that of the path's end. It includes the surface's relaxation afterwards, and no barrier to it was searched for.", "eV": {"r²SCAN+rVV10": 0.33, "CCSD(T) on a cluster": 0.29, "HSE06-D3(BJ)": 0.32, "rev-vdW-DF2": 0.3, "RPBE": 0.05, "ωB97M-V on a cluster": 0.31}, "agreement": "The slab's 3 methods with dispersion agree on the sign, and span 0.03 eV, or 9% of r²SCAN+rVV10's value. RPBE, without dispersion, has the same sign as r²SCAN+rVV10.", "zero_point_term_to_add_eV": {"r²SCAN+rVV10": -0.1}}], "rate_constants": {"about": "log₁₀ of rates in s⁻¹ over one saddle at one site, by harmonic transition-state theory. Each takes its method's energies, and r²SCAN+rVV10's quantum vibrations of the atoms that the zero-point terms cover, with those under 50 cm⁻¹ raised to that. The spread is that of the methods with dispersion. It isn't the whole error, since tunnelling, other paths, anharmonic motion and the other atoms' entropy are left out. None is given where a barrier is too low for the theory, or from a molecule that the method binds by under 3kT. They haven't been checked against measurements, and aren't rates of growth or etching.", "tables": [{"of": "From the adsorbed complex over the saddle. The molecule can desorb instead, so this doesn't rank gases by how readily they react.", "rates": [{"celsius": 25, "log10_per_second": {"r²SCAN+rVV10": -10.2, "CCSD(T) on a cluster": -16.6, "HSE06-D3(BJ)": -12.9, "rev-vdW-DF2": -9.9, "RPBE": -11.9, "ωB97M-V on a cluster": -13.8}, "spread_in_decades": 6.7}, {"celsius": 250, "log10_per_second": {"r²SCAN+rVV10": -0.9, "CCSD(T) on a cluster": -4.6, "HSE06-D3(BJ)": -2.5, "rev-vdW-DF2": -0.7, "RPBE": null, "ωB97M-V on a cluster": -3.0}, "spread_in_decades": 3.9}, {"celsius": 600, "log10_per_second": {"r²SCAN+rVV10": 4.0, "CCSD(T) on a cluster": 1.8, "HSE06-D3(BJ)": 3.0, "rev-vdW-DF2": 4.1, "RPBE": null, "ωB97M-V on a cluster": 2.7}, "spread_in_decades": 2.3}]}, {"of": "Backwards from the path's end over the saddle. The molecule can desorb instead, so this doesn't rank gases by how readily they react.", "rates": [{"celsius": 25, "log10_per_second": {"r²SCAN+rVV10": -32.5, "CCSD(T) on a cluster": -40.5, "HSE06-D3(BJ)": -33.9, "rev-vdW-DF2": -30.8, "RPBE": null, "ωB97M-V on a cluster": -36.8}, "spread_in_decades": 9.7}, {"celsius": 250, "log10_per_second": {"r²SCAN+rVV10": -14.8, "CCSD(T) on a cluster": -19.3, "HSE06-D3(BJ)": -15.6, "rev-vdW-DF2": -13.8, "RPBE": null, "ωB97M-V on a cluster": -17.2}, "spread_in_decades": 5.5}, {"celsius": 600, "log10_per_second": {"r²SCAN+rVV10": -5.6, "CCSD(T) on a cluster": null, "HSE06-D3(BJ)": -6.1, "rev-vdW-DF2": null, "RPBE": null, "ωB97M-V on a cluster": null}}]}]}, "notes": ["A separate search over sites and conformers found no product of this equation alone that lies more than 0.05 eV below this path's."], "states": {"about": "All of these are r²SCAN+rVV10's, unless a key names another method. An atom's number is its place in the cell, and a bonded neighbour is any atom within about 1.3 times the sum of the covalent radii, which at a saddle can be a mere contact. Energies count from the surface before the step, with any arriving gas far away. An imaginary wavenumber is from DFT's curvature along a direction that the optimiser's model gave, so its size is roughly a lower limit. Stiff vibrations are the harmonic ones above 1300 cm⁻¹, of the atoms around the reacting bonds alone. A slab's gap and edges are those of the whole thin slab at its k-points, surface states and underside included, so they aren't the material's own. Where a molecule has no bound empty level, its LUMO is a state of its box. The dipole is the whole cell's, and is positive where its positive end is on top. Bader's charges are from VASP's smooth valence density, in basins that critic2 found, and in tests lay up to 0.23 e from those of our DFT code (about 6% of Si's, and 10% of H's). ", "in_order": [{"state": "the surface before the step", "is": "a minimum", "lengths_Å": {"Si81–H101": 1.47}, "stiff_vibrations_per_cm": [2307], "bonded_neighbours_Å": {"Si81": "H101 1.47, O85 1.62, O78 1.62, O57 1.63", "H101": "Si81 1.47"}, "bader_charges_e": {"Si81": 3.11, "H101": -0.65}, "gap_eV": {"r²SCAN+rVV10": 7.39, "HSE06-D3(BJ)": 8.43}, "band_edges_from_the_vacuum_eV": {"r²SCAN+rVV10": {"highest_filled": -8.13, "lowest_empty": -0.74}, "HSE06-D3(BJ)": {"highest_filled": -8.94, "lowest_empty": -0.51}}, "dipole_e_Å": 0.07}, {"state": "the first arriving gas", "is": "a molecule of HF", "lengths_Å": {"F105–H106": 0.92}, "stiff_vibrations_per_cm": [4055], "bonded_neighbours_Å": {"F105": "H106 0.92", "H106": "F105 0.92"}, "bader_charges_e": {"F105": -0.77, "H106": 0.77}, "homo_lumo_gap_eV": {"r²SCAN+rVV10": 9.72, "HSE06-D3(BJ)": 10.73}}, {"state": "the second arriving gas", "is": "a molecule of HF", "lengths_Å": {"F107–H108": 0.92}, "stiff_vibrations_per_cm": [4055], "bonded_neighbours_Å": {"F107": "H108 0.92", "H108": "F107 0.92"}, "bader_charges_e": {"F107": -0.77, "H108": 0.77}, "homo_lumo_gap_eV": {"r²SCAN+rVV10": 9.72, "HSE06-D3(BJ)": 10.73}}, {"state": "the adsorbed complex", "is": "a minimum off the path, the lowest that was found with the gas whole, which may lie at another site", "energy_eV": -0.78, "lengths_Å": {"F107–H106": 1.63, "F105–H106": 0.94, "F107–H108": 0.96, "H108–O85": 1.6, "H108–Si61": 2.65}, "stiff_vibrations_per_cm": [2311, 3256, 3622], "bonded_neighbours_Å": {"Si61": "O65 1.60, O72 1.61, O45 1.61, O85 1.65", "O85": "Si61 1.65, Si81 1.65", "F105": "H106 0.94", "H106": "F105 0.94", "F107": "H108 0.96", "H108": "F107 0.96"}, "bader_charges_e": {"Si61": 3.25, "O85": -1.61, "F105": -0.8, "H106": 0.77, "F107": -0.8, "H108": 0.77, "sum over the atoms from the gas": -0.06}, "gap_eV": {"r²SCAN+rVV10": 7.35, "HSE06-D3(BJ)": 8.54}, "dipole_e_Å": -0.2}, {"state": "the path's start", "is": "a minimum", "energy_eV": -0.74, "lengths_Å": {"Si81–F105": 3.69, "F107–H106": 1.67, "H101–H108": 2.67, "F105–H106": 0.94, "F107–H108": 0.96, "Si81–H101": 1.46}}, {"state": "the saddle", "is": "a saddle", "energy_eV": 0.63, "lengths_Å": {"Si81–F105": 1.86, "F107–H106": 1.13, "H101–H108": 0.95, "F105–H106": 1.16, "F107–H108": 1.21, "Si81–H101": 1.65}, "angles_deg": {"H106–F105–Si81": 109, "H101–Si81–F105": 79, "F105–H106–F107": 156, "H108–F107–H106": 82, "F107–H108–H101": 161, "Si81–H101–H108": 118}, "imaginary_wavenumber_per_cm": 957, "stiff_vibrations_per_cm": [1514, 1566, 1902, 2274], "bonded_neighbours_Å": {"Si81": "O85 1.61, O78 1.62, O57 1.66, H101 1.65, F105 1.86", "H101": "H108 0.95, Si81 1.65", "F105": "H106 1.16, Si81 1.86", "H106": "F107 1.13, F105 1.16", "F107": "H106 1.13, H108 1.21", "H108": "H101 0.95, F107 1.21"}, "bader_charges_e": {"Si81": 3.19, "H101": -0.52, "F105": -0.81, "H106": 0.74, "F107": -0.7, "H108": 0.5}, "gap_eV": {"r²SCAN+rVV10": 6.84, "HSE06-D3(BJ)": 7.93}, "dipole_e_Å": 0.04}, {"state": "the path's end", "is": "a minimum", "energy_eV": -1.84, "lengths_Å": {"Si81–F105": 1.6, "F107–H106": 0.93, "H101–H108": 0.75, "F105–H106": 1.76, "F107–H108": 2.67, "Si81–H101": 4.42}, "stiff_vibrations_per_cm": [3844, 4348], "bonded_neighbours_Å": {"Si81": "F105 1.60, O85 1.60, O78 1.60, O57 1.60", "H101": "H108 0.75", "F105": "Si81 1.60", "H106": "F107 0.93", "F107": "H106 0.93", "H108": "H101 0.75"}, "bader_charges_e": {"Si81": 3.26, "H101": -0.01, "F105": -0.84, "H106": 0.8, "F107": -0.82, "H108": 0.01}, "gap_eV": {"r²SCAN+rVV10": 7.32, "HSE06-D3(BJ)": 8.47}, "dipole_e_Å": -0.24}, {"state": "the surface after the step", "is": "a minimum", "lengths_Å": {"Si81–F105": 1.58}, "bonded_neighbours_Å": {"Si81": "F105 1.58, O85 1.61, O78 1.61, O57 1.61", "F105": "Si81 1.58"}, "bader_charges_e": {"Si81": 3.26, "F105": -0.84}, "gap_eV": {"r²SCAN+rVV10": 7.35, "HSE06-D3(BJ)": 8.49}, "band_edges_from_the_vacuum_eV": {"r²SCAN+rVV10": {"highest_filled": -8.3, "lowest_empty": -0.94}, "HSE06-D3(BJ)": {"highest_filled": -9.12, "lowest_empty": -0.63}}, "dipole_e_Å": -0.08}, {"state": "the first leaving gas", "is": "a molecule of HF", "lengths_Å": {"F107–H106": 0.92}, "stiff_vibrations_per_cm": [4049], "bonded_neighbours_Å": {"H106": "F107 0.92", "F107": "H106 0.92"}, "bader_charges_e": {"H106": 0.76, "F107": -0.76}, "homo_lumo_gap_eV": {"r²SCAN+rVV10": 9.72, "HSE06-D3(BJ)": 10.73}}, {"state": "the second leaving gas", "is": "a molecule of H₂", "lengths_Å": {"H101–H108": 0.74}, "stiff_vibrations_per_cm": [4376], "bonded_neighbours_Å": {"H101": "H108 0.74", "H108": "H101 0.74"}, "bader_charges_e": {"H101": 0.03, "H108": -0.03}, "homo_lumo_gap_eV": {"r²SCAN+rVV10": 10.86, "HSE06-D3(BJ)": 11.46}}]}, "structures": {"about": "Positions in Å of the reacting groups and the atoms that hold them, with the vacuum along +z. The minima and saddles are r²SCAN+rVV10's. The slab is periodic in its plane, so two bonded atoms may be printed a cell apart.", "the path's start": "O57 5.36 11.04 11.74; O78 3.91 13.11 12.37; Si81 5.18 12.23 12.82; O85 6.53 13.16 12.86; H101 5.00 11.72 14.18; F105 5.18 15.37 14.75; H106 5.90 14.91 15.13; F107 7.16 13.82 15.25; H108 6.99 13.48 14.37", "the saddle": "O57 5.35 11.14 11.70; O78 3.81 12.98 12.42; Si81 5.19 12.28 12.90; O85 6.53 13.16 12.84; H101 5.39 10.96 13.88; F105 4.80 13.03 14.56; H106 5.38 12.45 15.39; F107 5.95 11.59 15.84; H108 5.75 11.11 14.75", "the path's end": "O57 5.35 11.04 11.74; O78 3.85 13.09 12.39; Si81 5.18 12.27 12.75; O85 6.47 13.22 12.83; H101 9.02 11.76 14.88; F105 4.99 11.68 14.22; H106 5.86 10.41 15.05; F107 6.39 9.71 15.37; H108 8.39 11.46 15.16"}, "run_times": ["search for the step's paths with the learned potential PET-MAD and D3(BJ) (108 atoms): 3,421 s on 16 vCPUs (AMD EPYC).", "starts for a second search with the learned potential PET-MAD and D3(BJ) (108 atoms): 344 s on 8 vCPUs (AMD EPYC).", "searches for saddles and their ends with a learned potential, and not DFT (108 atoms): 69 s on one shared H100.", "single points on a second search's paths with the learned potential PET-MAD and D3(BJ) (108 atoms): 45 s on 4 vCPUs (AMD EPYC).", "search for the lowest product with the learned potential PET-MAD and D3(BJ), 2 runs (106 to 108 atoms): 201 to 223 s each on 16 vCPUs (AMD EPYC).", "first guesses at the step's saddles with the learned potential PET-MAD and D3(BJ) (106 atoms): 203 s on 16 vCPUs (AMD EPYC).", "relaxations with a learned potential, and not DFT (104 atoms): 19 s on one shared H100.", "checks of the proposed structures with the learned potential PET-MAD and D3(BJ) (106 atoms): 20 s on 8 vCPUs (AMD EPYC).", "search for adsorbed complexes with the learned potential PET-MAD and D3(BJ), 2 runs (108 atoms): 513 to 580 s each on 16 vCPUs (AMD EPYC).", "single points of a molecule or a capped cluster in HSE06-D3(BJ), ωB97M-V, r²SCAN+rVV10, in a triple-zeta basis, in PySCF, 8 runs (2 to 12 atoms): 5 to 85 s each on 8 vCPUs (AMD EPYC, Intel Xeon).", "CCSD(T) of a molecule or a capped cluster in a triple-zeta basis, with MP2 in a quadruple-zeta one, in PySCF, 8 runs (2 to 12 atoms): 5 to 187 s each on 8 vCPUs (AMD EPYC, Intel Xeon)."]}